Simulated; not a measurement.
{"formula": "In6WO12", "space_group": "R-3", "property": "infrared spectrum", "method": {"name": "r²SCAN, from the harmonic vibrations at Γ and the Born charges", "program": "dft", "known_error": "In our tests of r²SCAN on 200 measured infrared and Raman lines of 41 crystals, half of the frequencies were within 1.6% and nine in ten within 7%, soft ones worst, but no intensity was compared with a measurement."}, "notes": ["By symmetry, the optical modes are 9Ag + 9Eg, seen in Raman spectra alone; and 9Au + 9Eu, seen in infrared spectra alone.", "The lines are at their harmonic, transverse frequencies. Stability away from Γ wasn't calculated. Only some are described one by one, mostly the strongest. Intensities are areas, averaged over directions and for a mole of the formula as it's written. A relative one has the largest as 100, and is null where symmetry forbids the line. Brackets give the direction of the field that is absorbed. Only the main shares of the kinetic energy are given. A line with no motion named may still stretch bonds.", "The values leave out spin–orbit coupling.", "The remaining notes are on the crystal's structure and ground state.", "The gap in r²SCAN is typically 20 to 30% too narrow, by our tests."], "structure": {"cell": {"a": 9.518, "c": 8.95}, "sites": [["In", "18f", 0.0331, 0.2493, 0.6442], ["W", "3a", 0, 0, 0], ["O", "18f", 0.0167, 0.1766, 0.8813], ["O", "18f", 0.0193, 0.2186, 0.3945]], "relaxed_in": "r²SCAN", "starting_structure": "a measured one from the Crystallography Open Database"}, "values": {"infrared_active_lines": 18, "strongest_line_cm-1": 300, "its_intensity_km_per_mol": 4322, "total_intensity_km_per_mol": 18848, "highest_polar_longitudinal_frequency_cm-1": 698, "lines": [{"frequency_cm-1": 93, "symmetry": "Eu (⊥ c)", "relative_intensity": 37, "raman_active": false, "kinetic_energy": "In 66%, O 20%"}, {"frequency_cm-1": 136, "symmetry": "Eu (⊥ c)", "relative_intensity": 48, "raman_active": false, "kinetic_energy": "O 42%, In 38%, W 19%"}, {"frequency_cm-1": 300, "symmetry": "Au (∥ c)", "relative_intensity": 100, "raman_active": false, "kinetic_energy": "O 85%"}, {"frequency_cm-1": 305, "symmetry": "Eu (⊥ c)", "relative_intensity": 72, "raman_active": false, "kinetic_energy": "O 63%, In 25%"}, {"frequency_cm-1": 355, "symmetry": "Eu (⊥ c)", "relative_intensity": 12, "raman_active": false, "kinetic_energy": "O 93%"}, {"frequency_cm-1": 494, "symmetry": "Eu (⊥ c)", "relative_intensity": 66, "raman_active": false, "kinetic_energy": "O 92%"}, {"frequency_cm-1": 510, "symmetry": "Au (∥ c)", "relative_intensity": 17, "raman_active": false, "kinetic_energy": "O 96%"}, {"frequency_cm-1": 573, "symmetry": "Eu (⊥ c)", "relative_intensity": 38, "raman_active": false, "kinetic_energy": "O 97%"}, {"frequency_cm-1": 599, "symmetry": "Eu (⊥ c)", "relative_intensity": 17, "raman_active": false, "kinetic_energy": "O 97%", "motion": "stretches W–O"}, {"frequency_cm-1": 819, "symmetry": "Ag", "relative_intensity": null, "raman_active": true, "kinetic_energy": "O 100%", "motion": "stretches W–O"}], "all_absorbing_lines_cm-1": [93, 99, 136, 169, 175, 194, 235, 246, 300, 305, 355, 383, 407, 494, 510, 573, 599, 626], "their_relative_intensities": [37, 1, 48, 0, 8, 2, 3, 0, 100, 72, 12, 1, 0, 66, 17, 38, 17, 12]}, "ground_state": {"method": "r²SCAN", "program": "dft", "energy_above_hull_meV_per_atom": 7, "magnetic_order": "none"}, "notes_on_the_results": {"notes": ["The Born charges, as means over directions and each element's atoms, are 3.55 for In, 8.30 for W and −2.47 for O."]}, "run_times": {"this_property": ["r²SCAN DFPT Γ-point phonons, permittivity and Born charges with their ground state (19 atoms, 81 k-points, 200-point k-mesh for the field's response in a reduced basis): 16 min on 16 vCPUs (Intel Xeon)."]}}